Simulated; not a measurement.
{"formula": "NaNiIO6", "space_group": "P312", "property": "Seebeck coefficient against doping and temperature", "of": {"carriers": "electrons"}, "method": {"name": "Boltzmann equation at a constant relaxation time, on HSE06's bands with spin–orbit coupling, as our own script fitted them to its levels and r²SCAN's", "program": "The DFT code and BoltzTraP2 26.3.1", "known_error": "In our only tests with gaps over 1 eV in r²SCAN, on three oxides and TiCoSb, whose gaps reach 2.2 eV, it fell short of all 14 measured coefficients, typically by a third."}, "notes": ["BoltzTraP2 interpolated the bands from 66 k-points that symmetry leaves distinct, and misses further points near the edges by about 2 meV.", "Each mass is that of one parabolic band with as many electrons and the same conductivity or Seebeck coefficient.", "The values without an axis are for grains of all orientations side by side.", "While one sign of carrier conducts, the coefficient depends on how the relaxation time changes with energy, and not on its length. The second set of values has scattering in proportion to the density of states, which in doped crystals missed measurements by more, nearly always falling short, and sometimes had the wrong sign.", "Doping only moves the Fermi level in the static crystal's bands, which is crude at 10²¹ per cm³. Phonon drag and polarons are left out, and whether the crystal can be so doped or so heated isn't calculated.", "The remaining notes are on the crystal's structure and ground state.", "The gap in r²SCAN is typically 20 to 30% too narrow, by our tests."], "caution": "Some of these results are doubtful; see the notes after them.", "structure": {"cell": {"a": 4.935, "c": 5.189}, "sites": [["Na", "1a", 0, 0, 0], ["Ni", "1d", "1/3", "2/3", 0.5], ["I", "1f", "2/3", "1/3", 0.5], ["O", "6l", 0.003, 0.3737, 0.7019]], "relaxed_in": "r²SCAN", "starting_structure": "a calculated one from the Materials Project"}, "values": {"net_doping_per_cm3": [1e+18, 1e+19, 1e+20, 1e+21], "seebeck_coefficient_microvolt_per_K": {"300 K": [-696, -498, -303, -129], "600 K": [-780, -582, -384, -192], "900 K": [-817, -619, -420, -223]}, "seebeck_coefficient_with_scattering_by_density_of_states_microvolt_per_K": {"300 K": [-626, -428, -236, -75], "600 K": [-724, -526, -329, -145], "900 K": [-780, -581, -384, -193]}, "seebeck_coefficient_by_axis_microvolt_per_K": {"a": {"300 K": [-699, -501, -306, -132], "600 K": [-788, -589, -392, -200], "900 K": [-826, -628, -429, -233]}, "c": {"300 K": [-687, -489, -293, -118], "600 K": [-757, -558, -360, -164], "900 K": [-784, -585, -386, -186]}}, "conductivity_over_relaxation_time_1e18_per_ohm_m_s": {"300 K": [0.0083, 0.083, 0.82, 7.5], "600 K": [0.0065, 0.065, 0.65, 6.0], "900 K": [0.0052, 0.052, 0.52, 4.9]}, "conductivity_over_relaxation_time_by_axis_1e18_per_ohm_m_s": {"a": {"300 K": [0.0091, 0.09, 0.9, 8.3], "600 K": [0.0074, 0.074, 0.74, 6.9], "900 K": [0.0062, 0.062, 0.61, 5.8]}, "c": {"300 K": [0.0069, 0.069, 0.67, 5.8], "600 K": [0.0048, 0.048, 0.47, 4.1], "900 K": [0.0033, 0.033, 0.33, 2.9]}}, "fermi_level_above_the_conduction_band_bottom_eV": {"300 K": [-0.14, -0.08, -0.02, 0.06], "600 K": [-0.35, -0.23, -0.11, 0.02], "900 K": [-0.58, -0.4, -0.22, -0.03]}, "conductivity_mass_in_electron_masses": {"300 K": [3.4, 3.4, 3.4, 3.8], "600 K": [4.3, 4.3, 4.3, 4.7], "900 K": [5.4, 5.4, 5.4, 5.8]}, "seebeck_mass_in_electron_masses": {"300 K": [4.8, 4.8, 4.8, 4.9], "600 K": [4.6, 4.6, 4.6, 4.5], "900 K": [4.1, 4.1, 4.1, 3.9]}, "highest_power_factor_over_relaxation_time_1e10_W_per_m_K2_s": {"300 K": 13, "600 K": 22, "900 K": 24}, "doping_at_that_power_factor_per_cm3": {"300 K": 8e+20, "600 K": 1e+21, "900 K": 1e+21}, "seebeck_coefficient_at_that_power_factor_microvolt_per_K": {"300 K": -146, "600 K": -192, "900 K": -223}, "gap_of_these_bands_eV": 3.19}, "ground_state": {"method": "r²SCAN", "program": "dft", "energy_above_hull_meV_per_atom": 0, "magnetic_order": "none"}, "notes_on_the_results": {"notes": ["The bands are r²SCAN's, corrected by a fit to HSE06's own levels at 70 k-points. Near the edges the fit misses a point that is left out of it by about 20 meV, on average.", "The bands have a gap of 3.19 eV, against a gap of 1.74 eV in r²SCAN with spin–orbit coupling.", "Within 0.3 eV of their bottom, the conduction bands have minima at a point near k = (0.67, −0.33, 0.39) (2 valleys). Here k is in the reciprocal axes of the conventional cell. Near the valence band's top the fit misses one of HSE06's own levels by 87 meV. Valleys with a barrier of under 15 meV between them count as one.", "The highest power factor is sought among the dopings of 10¹⁷ to 10²¹ per cm³ that give the coefficient the carriers' own sign, and leave the Fermi level within 0.5 eV of the gap. At 600 and 900 K it is still rising at one of those limits."]}, "run_times": {"this_property": ["r²SCAN+SOC single point with band energies, 2 runs (9 atoms, 96 k-points): 9 s (bands at 40 k-points) and 21 s (bands at 55 k-points) on 16 vCPUs (Intel Xeon).", "r²SCAN+SOC single point with band energies, 2 runs (9 atoms, 96 k-points): 22 s (bands at 13 k-points) and 27 s (bands at 19 k-points) on 4 vCPUs (Intel Xeon).", "Gaussian-process model of a hybrid's correction to the bands, 5 runs: 1 to 3 s each on 4 vCPUs (AMD EPYC), summing to 9 s.", "HSE06+SOC single point with band energies, 4 runs (9 atoms, 4×4×4 k-mesh, light settings): from 2.3 min to 2.6 min (both of those: bands at 13 k-points) on 16 vCPUs (Intel Xeon), summing to 9.8 min.", "BoltzTraP2, band interpolation and Boltzmann transport (9 atoms, 18 bands, 66 irreducible k-points): 13 s on 4 vCPUs (AMD EPYC).", "BoltzTraP2, band interpolation and search for valleys (9 atoms, 18 bands, 66 irreducible k-points): 3 s on 4 vCPUs (AMD EPYC).", "Together these used 2.8 vCPU-hours."]}}